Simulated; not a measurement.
{"material": "Im-3m Ta(100) on Pmmn Ag₃Sn(001)", "family": "joints between two conductors", "design": {"substrate": "Ag3Sn", "film": "Ta", "fit": 1}, "method": "One abrupt interface between two stoichiometric slabs in vacuum, at 0 K, with the film strained to the substrate. Each crystal was relaxed beforehand in r²SCAN+rVV10 in VASP. The learned potential PET-MAD ranked its faces and endings, and with D3 chose the arrangement, and but for a ferromagnet set the film's thinning and inner displacements and each slab's far face, which DFT holds as they are. r²SCAN+rVV10 in our DFT code (PAW, 480 eV, dipole correction) relaxed up to 6 Å on each side of the interface, and the same atoms of each slab alone, for up to three pairs of endings. The values are those of the pair with the highest work of separation less what its two cuts cost in the potential.", "check_against_measurements": {"summary": "The works were compared with published values for 30 pairs. The 6 pairs of solid elements, whose values rest on estimated surface energies, were 0.27 J/m² off (root mean square), but the 24 of a metal on a carbide, nitride or boride, mostly measured as liquid drops and then raised by 28% (the median by which the solid metals' calculated surface energies exceed their liquids' measured surface tensions), were 1.3 J/m² too high on average, and their differences hardly beat predicting none (1.15 against 1.26 J/m²). The work functions of 41 faces, nearly all of elements, were 0.31 eV off, and 0.11 eV too low on average. Works between other compounds, and the distance, are unchecked. About a fifth of the library was added after this comparison: most of its magnets, ordered alloys and semimetals, every crystal of over 24 atoms, and those with Pr, Nd or a noble gas.", "properties": {"work of separation": {"bar": "missed, with an error in a change of 1.18 J/m², against a bar of 0.45 and 1.44 for predicting no change", "least_change_taken_as_resolved": "1.45 J/m²"}, "contact potential": {"bar": "missed, with an error in a change of 0.41 eV, against a bar of 0.30 and 0.82 for predicting no change", "least_change_taken_as_resolved": "0.45 eV"}}}, "warnings": ["Nothing tests whether the two crystals would react, or whether this interface could be grown. Other faces, endings or oxygen contents can give very different values."], "caution": "Some of these results are doubtful; see the notes after them.", "substrate": {"formula": "Ag3Sn", "space_group": "Pmmn", "lattice_lengths_A": [4.764, 6.022, 5.165], "face": "(001)", "cells_in_the_ending": 1, "outer_planes_before_relaxing": "AgSn, Ag₂ at 0.9 Å, Ag₂ at 2.6 Å", "bare_work_function_eV": 4.44}, "film": {"formula": "Ta", "space_group": "Im-3m", "lattice_lengths_A": [3.294, 3.294, 3.294], "face": "(100)", "cells_in_the_ending": 1, "outer_planes_before_relaxing": "Ta, Ta at 1.6 Å", "bare_work_function_eV": 3.98}, "fit": "8 cells of Ta(100) on 3 of Ag₃Sn(001), with [01-1] along [100], in 86.1 Å² and 128 atoms; the film is strained by +2.3% and −3.0% in the plane and +0.9% along its normal", "values": {"work_of_separation_J_per_m2": 3.02, "shortest_distance_across_A": 2.78, "contact_potential_eV": -0.45}, "standard_errors": {}, "definitions": {"work_of_separation_J_per_m2": "The energy to part the interface into two relaxed slabs, with the film still strained.", "shortest_distance_across_A": "The shortest distance between an atom of the substrate and one of the film.", "contact_potential_eV": "The film's work function less the substrate's, on the bare faces that join."}, "search": ["the learned potential PET-MAD, with D3's dispersion, relaxed 32 placings, and has a work of separation of 3.15 J/m² for this one", "Ag₃Sn ends, before relaxing and in one cell of its face, in AgSn, Ag₂ at 0.9 Å, Ag₂ at 2.6 Å"], "other_endings": [], "bonding": "shortest distance across 2.78 Å (Ta–Ag, the film's atom first); contacts within 1.17 times their covalent radii and 0.7 Å of both atoms' shortest: Ta–Ag 33.7 per nm² at 2.78–3.47 Å, Ta–Sn 17.4 per nm² at 2.84–3.31 Å", "structure": {"cell_A": [[4.764, 0.0, 0.0], [0.0, 18.065, 0.0], [0.0, 0.0, 40.32]], "symbols": "Sn Ag Ag Ag Ag Ag Ag Sn Sn Ag Ag Ag Ag Ag Ag Sn Sn Ag Ag Ag Ag Ag Ag Sn Sn Ag Ag Ag Ag Ag Ag Sn Sn Ag Ag Ag Ag Ag Ag Sn Sn Ag Ag Ag Ag Ag Ag Sn Sn Ag Ag Ag Ag Ag Ag Sn Sn Ag Ag Ag Ag Ag Ag Sn Sn Ag Ag Ag Ag Ag Ag Sn Ta Ta Ta Ta Ta Ta Ta Ta Ta Ta Ta Ta Ta Ta Ta Ta Ta Ta Ta Ta Ta Ta Ta Ta Ta Ta Ta Ta Ta Ta Ta Ta Ta Ta Ta Ta Ta Ta Ta Ta Ta Ta Ta Ta Ta Ta Ta Ta Ta Ta Ta Ta Ta Ta Ta Ta", "substrate_atoms": 72, "positions_from_the_learned_potential_A": [[2.38, 0.0, 7.36], [2.38, 3.01, 7.59], [0.0, 1.47, 8.23], [0.0, 4.55, 8.24], [2.38, 1.47, 9.98], [2.38, 4.54, 9.99], [4.76, 18.06, 10.79], [4.76, 3.01, 10.84], [2.38, 0.0, 12.57], [2.38, 3.01, 12.59], [0.0, 1.5, 13.44], [0.0, 4.52, 13.44], [2.38, 1.51, 15.12], [2.38, 4.52, 15.12], [0.0, 0.0, 15.97], [0.0, 3.01, 15.99], [2.37, 17.92, 17.63], [2.38, 3.01, 18.02], [4.76, 1.42, 18.55], [4.76, 4.6, 18.55], [2.37, 0.85, 20.06], [2.37, 5.18, 20.07], [4.74, 0.75, 21.5], [2.29, 3.01, 21.62], [2.38, 6.02, 7.36], [2.38, 9.03, 7.59], [0.0, 7.49, 8.23], [0.0, 10.57, 8.24], [2.38, 7.5, 9.98], [2.38, 10.57, 9.99], [4.76, 6.02, 10.79], [4.76, 9.03, 10.84], [2.38, 6.02, 12.57], [2.38, 9.03, 12.59], [0.0, 7.53, 13.44], [0.0, 10.54, 13.44], [2.38, 7.53, 15.12], [2.38, 10.54, 15.12], [0.0, 6.02, 15.97], [0.0, 9.03, 15.99], [2.37, 6.17, 17.63], [2.38, 8.95, 17.57], [4.55, 7.5, 19.55], [4.75, 10.44, 18.57], [2.24, 7.48, 21.51], [2.36, 9.84, 20.06], [4.73, 5.29, 21.49], [4.72, 9.78, 21.52], [2.38, 12.04, 7.36], [2.38, 15.05, 7.59], [0.0, 13.52, 8.23], [0.0, 16.59, 8.24], [2.38, 13.52, 9.98], [2.38, 16.59, 9.99], [4.76, 12.04, 10.79], [4.76, 15.05, 10.84], [2.38, 12.04, 12.57], [2.38, 15.05, 12.59], [0.0, 13.55, 13.44], [0.0, 16.56, 13.44], [2.38, 13.55, 15.12], [2.38, 16.56, 15.12], [0.0, 12.04, 15.97], [0.0, 15.05, 15.99], [2.37, 12.04, 17.95], [2.38, 15.14, 17.57], [4.76, 13.64, 18.58], [4.5, 16.59, 19.56], [2.37, 14.24, 20.06], [2.21, 16.6, 21.5], [2.3, 12.04, 21.64], [4.73, 14.31, 21.51], [4.68, 3.01, 32.96], [2.3, 3.01, 31.51], [4.69, 3.01, 29.83], [2.31, 3.01, 28.15], [4.69, 3.01, 26.49], [2.31, 3.01, 24.82], [4.68, 3.02, 23.29], [4.68, 7.53, 32.96], [2.3, 7.53, 31.51], [4.69, 7.53, 29.83], [2.31, 7.53, 28.15], [4.69, 7.52, 26.5], [2.3, 7.53, 24.83], [4.66, 7.47, 23.25], [2.3, 5.27, 32.96], [4.68, 5.27, 31.51], [2.31, 5.27, 29.83], [4.69, 5.27, 28.15], [2.31, 5.27, 26.5], [4.69, 5.26, 24.83], [2.32, 5.3, 23.25], [4.68, 12.04, 32.96], [2.3, 12.04, 31.51], [4.69, 12.05, 29.83], [2.31, 12.05, 28.15], [4.69, 12.05, 26.48], [2.31, 12.05, 24.82], [4.68, 12.04, 23.3], [2.3, 9.79, 32.96], [4.68, 9.79, 31.51], [2.31, 9.79, 29.83], [4.69, 9.79, 28.15], [2.31, 9.78, 26.49], [4.69, 9.76, 24.81], [2.32, 9.76, 23.24], [4.68, 16.56, 32.96], [2.3, 16.56, 31.51], [4.69, 16.56, 29.83], [2.31, 16.56, 28.15], [4.69, 16.57, 26.5], [2.29, 16.56, 24.83], [4.65, 16.62, 23.24], [2.3, 14.3, 32.96], [4.68, 14.3, 31.51], [2.31, 14.3, 29.83], [4.69, 14.3, 28.15], [2.31, 14.31, 26.49], [4.69, 14.33, 24.81], [2.33, 14.33, 23.24], [2.3, 0.75, 32.96], [4.68, 0.75, 31.51], [2.31, 0.75, 29.83], [4.69, 0.76, 28.15], [2.31, 0.75, 26.5], [4.69, 0.76, 24.83], [2.32, 0.72, 23.25]], "relaxed_positions_A": [[2.38, 0.0, 7.36], [2.38, 3.01, 7.59], [0.0, 1.47, 8.23], [0.0, 4.55, 8.24], [2.38, 1.47, 9.98], [2.38, 4.54, 9.99], [4.76, 18.06, 10.79], [4.76, 3.01, 10.84], [2.38, 0.0, 12.57], [2.38, 3.01, 12.59], [0.0, 1.5, 13.44], [0.0, 4.52, 13.44], [2.38, 1.51, 15.12], [2.38, 4.52, 15.12], [0.0, 0.0, 15.97], [0.0, 3.01, 15.99], [2.37, 17.96, 17.63], [2.37, 3.01, 17.92], [4.75, 1.45, 18.55], [4.75, 4.57, 18.55], [2.34, 0.89, 20.09], [2.34, 5.13, 20.09], [4.7, 0.78, 21.51], [2.28, 3.01, 21.72], [2.38, 6.02, 7.36], [2.38, 9.03, 7.59], [0.0, 7.49, 8.23], [0.0, 10.57, 8.24], [2.38, 7.5, 9.98], [2.38, 10.57, 9.99], [4.76, 6.02, 10.79], [4.76, 9.03, 10.84], [2.38, 6.02, 12.57], [2.38, 9.03, 12.59], [0.0, 7.53, 13.44], [0.0, 10.54, 13.44], [2.38, 7.53, 15.12], [2.38, 10.54, 15.12], [0.0, 6.02, 15.97], [0.0, 9.03, 15.99], [2.37, 6.12, 17.63], [2.39, 8.92, 17.6], [4.44, 7.43, 19.61], [4.77, 10.44, 18.54], [2.16, 7.51, 21.44], [2.39, 9.94, 20.07], [4.71, 5.24, 21.51], [4.74, 9.78, 21.55], [2.38, 12.04, 7.36], [2.38, 15.05, 7.59], [0.0, 13.52, 8.23], [0.0, 16.59, 8.24], [2.38, 13.52, 9.98], [2.38, 16.59, 9.99], [4.76, 12.04, 10.79], [4.76, 15.05, 10.84], [2.38, 12.04, 12.57], [2.38, 15.05, 12.59], [0.0, 13.55, 13.44], [0.0, 16.56, 13.44], [2.38, 13.55, 15.12], [2.38, 16.56, 15.12], [0.0, 12.04, 15.97], [0.0, 15.05, 15.99], [2.38, 12.04, 17.88], [2.39, 15.16, 17.6], [4.77, 13.64, 18.54], [4.42, 16.65, 19.61], [2.39, 14.15, 20.07], [2.15, 16.58, 21.44], [2.23, 12.04, 21.75], [4.74, 14.31, 21.55], [4.67, 3.01, 33.02], [2.29, 3.01, 31.56], [4.67, 3.01, 29.89], [2.29, 3.01, 28.2], [4.67, 3.01, 26.52], [2.29, 3.01, 24.87], [4.66, 3.01, 23.36], [4.67, 7.53, 33.02], [2.29, 7.53, 31.56], [4.67, 7.53, 29.89], [2.29, 7.53, 28.2], [4.67, 7.53, 26.54], [2.28, 7.53, 24.91], [4.62, 7.41, 23.25], [2.28, 5.27, 33.02], [4.67, 5.27, 31.56], [2.29, 5.27, 29.89], [4.67, 5.27, 28.2], [2.29, 5.27, 26.54], [4.67, 5.27, 24.91], [2.3, 5.38, 23.29], [4.67, 12.04, 33.02], [2.29, 12.04, 31.56], [4.67, 12.04, 29.89], [2.29, 12.04, 28.2], [4.67, 12.04, 26.51], [2.29, 12.04, 24.89], [4.64, 12.04, 23.38], [2.28, 9.79, 33.02], [4.67, 9.78, 31.56], [2.29, 9.79, 29.89], [4.67, 9.79, 28.2], [2.29, 9.78, 26.52], [4.69, 9.75, 24.86], [2.33, 9.72, 23.3], [4.67, 16.56, 33.02], [2.29, 16.56, 31.56], [4.67, 16.56, 29.89], [2.29, 16.56, 28.2], [4.67, 16.56, 26.54], [2.27, 16.56, 24.91], [4.62, 16.67, 23.25], [2.28, 14.3, 33.02], [4.67, 14.3, 31.56], [2.29, 14.3, 29.89], [4.67, 14.3, 28.2], [2.29, 14.31, 26.52], [4.69, 14.34, 24.86], [2.34, 14.37, 23.3], [2.28, 0.75, 33.02], [4.67, 0.75, 31.56], [2.29, 0.75, 29.89], [4.67, 0.75, 28.2], [2.29, 0.75, 26.54], [4.67, 0.75, 24.91], [2.29, 0.64, 23.29]], "largest_force_eV_per_A": 0.021}, "notes_on_the_results": {"warnings": ["The interface has rearranged, moving an atom of Sn in Ag₃Sn by 2.3 Å. The work includes that, and another search could end elsewhere."]}, "run_times": ["structure search with the learned potential PET-MAD and D3 (128 atoms): 235 s on 16 vCPUs (AMD EPYC).", "r²SCAN+rVV10 relaxation of a slab in our DFT code, 3 runs (56 to 128 atoms): 27 to 1,276 s each on 16 vCPUs (AMD EPYC, Intel Xeon).", "r²SCAN+rVV10 single point of a slab in our DFT code (128 atoms): 150 s on 60 vCPUs (AMD EPYC).", "r²SCAN+rVV10 single point of a slab in our DFT code, 2 runs (56 to 72 atoms): 20 to 121 s each on 16 vCPUs (AMD EPYC)."]}